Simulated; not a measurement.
{"formula": "TiTa3Ir4", "space_group": "P4/mmm", "property": "optical response and colour of a metal", "method": {"name": "r²SCAN", "program": "dft", "known_error": "In our tests on 21 metals, its reflectance near 633 nm missed the measured one by 4 percentage points in the median, but by 19 to 28 in copper, TiN and AuAl₂, and in an earlier test by 38 in VN."}, "notes": ["The spectrum is that of independent particles, without local fields or spin–orbit coupling. The free electrons' damping isn't calculated, but taken as 0.1 eV. The transitions between bands are smeared by 0.1 eV, and their lifetimes, which would smooth peaks and dips, are left out.", "A reflectance is a flat surface's at normal incidence, and the colour is that of its mirror reflection in daylight. They and ε are means over polarisations. The film is free-standing and has that mean ε, and the sunlight is AM1.5G. The sphere is far smaller than the wavelength, and a value for a range is a mean over photon energy.", "The lowest plasmon is taken as the first energy at which ε₁ rises through zero with an ε₂ under 2, or under 5 if that zero is sharp. The strongest peak of energy loss can lie far higher. Over 8 eV ε₁ often grazes zero, so the plasmon can be many eV wide, and another zero could have counted. Its energy hasn't been tested against measurement."], "values": {"unscreened_plasma_energy_of_free_electrons_eV": 6.11, "least_unscreened_plasma_energy_over_polarisations_eV": 5.02, "polarisation_of_plasmon_and_onset": "across c", "lowest_plasmon_eV": 14.4, "interband_onset_eV": null, "reflectance_percent": {"450 nm": 56, "550 nm": 51, "633 nm": 47, "650 nm": 46}, "permittivity_at_633_nm": {"ε1": 14, "ε2": 18}, "interband_ε2": {"0.5 eV": 78, "0.75 eV": 37, "1 eV": 16, "1.25 eV": 8.9, "1.5 eV": 9.2, "2 eV": 18, "3 eV": 27, "5 eV": 15}, "colour_CIELAB": {"L*": 77, "a*": -2, "b*": -5, "C*": 5}, "sunlight_absorbed_by_an_opaque_piece_percent": 41, "daylight_through_a_10_nm_film_percent": 18, "width_of_hyperbolic_range_eV": 0.0, "absorption_of_a_small_sphere_in_water_um2_per_um3": {"400 to 700 nm": 8.0, "700 to 1350 nm": 7.3}, "mean_interband_ε2_from_800_to_2500_nm": 24}, "structure": {"cell": {"a": 2.886, "c": 14.957}, "sites": [["Ti", "1a", 0, 0, 0], ["Ta", "1b", 0, 0, 0.5], ["Ta", "2g", 0, 0, 0.244], ["Ir", "2h", 0.5, 0.5, 0.1129], ["Ir", "2h", 0.5, 0.5, 0.3727]], "relaxed_in": "r²SCAN", "starting_structure": "a calculated one from the Alexandria database"}, "ground_state": {"method": "r²SCAN", "program": "dft", "energy_above_hull_meV_per_atom": 10, "magnetic_order": "none"}, "notes_on_the_results": {"notes": ["The free electrons' plasma energy is 6.11 eV (6.6 across c and 5.0 along c). The plasmon is given for light polarised across c, where the crystal conducts best. That polarisation's ε₁ first rises through zero at 1.38 eV, but with an ε₂ of 9.4 that is too damped to count as a plasmon. The lowest zero that is sharp, or has little loss, is the plasmon at 14.40 eV.", "Up to 8 eV, the mean ε₂ of the transitions between bands has a local peak of 29 at 2.6 eV. For light polarised across c, the ε₂ of the transitions between bands is already over 1 at 0.3 eV, the lowest energy that is looked at, so no onset is given. A clear window, in which it stays under 1 just above the plasmon, is looked for only where the plasmon lies under 5 eV.", "At 633 nm, depending on the polarisation, it reflects 50% across c and 41% along c, a contrast of 9 points.", "Between 0.5 and 5 eV, a small sphere of it in water absorbs with its most prominent peak at 1.35 eV, where its cross-section for each volume is 13 μm² per μm³ and ε is −1.8 + 9.4i for the polarisation that absorbs most. By 5 eV that cross-section has risen further, to 37. The sphere's plasmon needs ε₁ near −3.5 and a small ε₂.", "From 2.97 eV to 4.90 eV, ε₁ is negative for one polarisation and positive for another, and that is the widest of several such stretches. But to count as hyperbolic it has to be larger in size than ε₂ in both, and no such range is 0.05 eV wide. Within that stretch it comes nearest at 3.46 eV, where ε is −6.8 + 22i across c and 6.1 + 19i along c."]}, "run_times": {"this_property": ["r²SCAN single point with independent-particle optics (8 atoms, 484 k-points, 242-point k-mesh for the optics, 142 bands, k·p interpolation between the k-points): 1.8 min on 4 vCPUs (AMD EPYC)."]}}